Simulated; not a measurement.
{"formula": "MnP4O11", "space_group": "P2_1/c", "property": "Bader charges", "method": {"name": "r²SCAN+U (U = 1.7 eV on Mn), with Bader's analysis of the density", "program": "our DFT code", "known_error": "In our tests on over 100 crystals, our DFT code's and VASP's mean charges of an element differed by 0.01 e in the median, and by about 0.3 e at most, in perchlorates, where our DFT code's match a calculation with all the electrons."}, "notes": ["Sites are numbered by element in the order of the structure's list, and are given only where an element's atoms differ by 0.05 e or more.", "A Bader charge is not an oxidation state: in a salt it's usually smaller, and in an alloy it also counts how the atoms share the space.", "Our own script averages the atoms' charges, and gives any maximum of the density on a bond between two like atoms of a non-metal or metalloid to those atoms.", "The remaining notes are on the crystal's structure and ground state.", "A crystal with this formula and space group has been made, but this one began from another, predicted structure, and needn't have the same arrangement of atoms.", "In our tests on oxides of divalent Mn or Ni, the gap in r²SCAN with a U was mostly too narrow, by up to 1.8 eV.", "r²SCAN+U can choose the wrong magnetic order, or give one to a crystal that really has none."], "caution": "The crystal's structure or ground state is in some doubt; see the notes after the results.", "structure": {"cell": {"a": 9.654, "b": 8.295, "c": 13.457, "beta": 123.64}, "sites": [["Mn", "4e", 0.2455, 0.0178, 0.2837], ["P", "4e", 0.1478, 0.1009, 0.8301], ["P", "4e", 0.3227, 0.6124, 0.2582], ["P", "4e", 0.3343, 0.5045, 0.575], ["P", "4e", 0.3291, 0.63, 0.0466], ["O", "4e", 0.0021, 0.0648, 0.8346], ["O", "4e", 0.1622, 0.2455, 0.7739], ["O", "4e", 0.1815, 0.557, 0.2731], ["O", "4e", 0.2245, 0.5524, 0.9291], ["O", "4e", 0.2497, 0.0678, 0.1262], ["O", "4e", 0.2548, 0.573, 0.1248], ["O", "4e", 0.2801, 0.6798, 0.5281], ["O", "4e", 0.3144, 0.0903, 0.9667], ["O", "4e", 0.3727, 0.7192, 0.7928], ["O", "4e", 0.4685, 0.0142, 0.8351], ["O", "4e", 0.4886, 0.1167, 0.3794]], "relaxed_in": "r²SCAN+U (U = 1.7 eV on Mn)", "starting_structure": "a calculated one from the Alexandria database"}, "values": {"mean_charges_e": {"Mn": 1.67, "P": 3.87, "O": -1.56}, "charges_of_unlike_sites_e": {"O1": -1.53, "O2": -1.53, "O3": -1.59, "O4": -1.53, "O5": -1.51, "O6": -1.58, "O7": -1.61, "O8": -1.59, "O9": -1.53, "O10": -1.6, "O11": -1.55}, "mean_basin_volumes_Å3": {"Mn": 9.9, "P": 2.9, "O": 16.8}}, "ground_state": {"method": "r²SCAN+U", "program": "our DFT code", "energy_above_hull_meV_per_atom": 0, "magnetic_order": "antiferromagnetic", "kind_of_order_is_decided_in_this_method": false}, "notes_on_the_results": {"notes": ["The basins leave out 8% of the cell, where the density is under 0.001 electrons per bohr³.", "The remaining notes are on the crystal's structure and ground state.", "The magnetic order is undecided, since the lowest states are too close to rank with confidence.", "The gap depends on the order: in r²SCAN+U and on the same k-points, another state, with a net moment of 2.5 μB per formula unit, has a gap that is 0.05 eV narrower."]}, "run_times": {"this_property": ["Our DFT code, r²SCAN+U single point with Bader charges (64 atoms, 48 k-points, spin-polarised): 7.5 min on 16 vCPUs (Intel Xeon)."]}}